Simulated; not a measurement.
{"reaction": "[Cu(H₂NSO₃)(H₂O)₅]⁺ + e⁻ ⇌ [Cu(H₂NSO₃)(H₂O)₃] + 2 H₂O", "what": "Reduction of Cu(II) with 1 × sulfamate, at a net charge of +1, to Cu(I), with no proton", "ligand": {"name": "sulfamate", "as_a_neutral_molecule": "H₃NSO₃", "SMILES_without_its_movable_protons,_and_with_its_donors_numbered": "[O-:1]S([NH2:4])(=[O:2])=[O:3]"}, "about": "An equilibrium in water at 25 °C and infinite dilution, of the sort that decides what wet etches, cleans and polishes dissolve and keep in solution. A complex here has one central atom, and is given in its lowest form found, with whatever number of bound waters that has. Ions and ligands are crossed to fill series, so many of these species would really precipitate, polymerise or react further, or form too slowly to be seen, and none of that is considered.", "series": ["Reduction of M(II) with 1 × sulfamate, at a net charge of +1, to M(I), with no proton", "Reduction of Cu(II) with 1 × L, at a net charge of +1, to Cu(I), with no proton", "Reduction of Cu(II) with n × sulfamate, at a net charge of +2 − n, to Cu(I), with no proton", "Reduction of Cu(II) with 1 × sulfamate, at a net charge of q, to Cu(I), with no proton"], "method": {"solvent": "There are two models of the water, both inside a continuum. The fuller one gives each solute 12 explicit outer waters, beyond any that are bound to its centre. The other has no outer waters. The continuum has no hydrogen bonds, and hydrates small or highly charged ions too weakly, so without outer waters a reaction that neutralises charge is often too favourable by many powers of ten.", "structures": "The learned potential OrbMol-v2, with a cheap continuum and corrections from DFT, searched the number of bound waters, the donors, the protons' places, the shape and the conformation. The lowest forms were then relaxed in B3LYP-D4 by PySCF, in C-PCM water with SMD's radii, with def2-SVP on H to F, def2-TZVP on heavier atoms (less the main groups' f functions), and diffuse functions on N, chalcogens and halogens. They were ranked by their free energy in ωB97M-V, the main method, less 8 kJ/mol for each bound water, which is our estimate of its gain from outer waters. The lowest was given outer waters, as were any close second and any likely form with one or two more bound waters, which may last only among outer ones. The lowest of those was then taken, by that method and the potential's vibrations, or by DFT's own where those were in doubt. It's used in every method. The model with no outer waters uses the form from which that cluster was begun, which needn't be its own lowest. Except under its clusters, a species is described below as it is with no outer waters.", "outer_waters": "The learned potential searched about 250 arrangements of the outer waters on that form, and B3LYP-D4 relaxed the whole of the likeliest cluster in which the solute keeps its protons and ligands. Its vibrations are from one-sided differences of DFT's forces, less the potential's estimate of their anharmonic error. A solute X has the chemical potential of X(H₂O)₁₂, less that of (H₂O)₁₂ at a twelfth of the liquid's concentration. One minimum so stands for the liquid's many arrangements. Bound waters may come off as it relaxes, which leaves more than 12 outer ones, and those further ones are subtracted at water's own chemical potential. The solute's conformation isn't searched again among the waters, so it may keep an inner hydrogen bond that they would really open. A free ligand, or an ion with only water's ligands, usually has the mean of two or three independent searches. Any CCSD(T) value with outer waters is ωB97M-V's, plus what CCSD(T) changes in the reaction without them, in which each proton is for this counted as H₃O⁺ less H₂O. There is none if a species has another form among the waters.", "free_energies": "All methods share the terms for nuclear motion: a rigid rotor with B3LYP-D4's unscaled harmonic vibrations, from differences of its forces, with Grimme's free-rotor entropy for modes under about 100 cm⁻¹. Small imaginary wavenumbers, which waters' nearly free turns often give, count as real. The terms include the spin's multiplicity and the symmetry number, which for a complex and its clusters is that of its donors on the nearest ideal polyhedron, halved if it's chiral and its ligand isn't. A linear complex has the whole molecule's, if that is larger. Other forms, conformers and orbital degeneracy aren't counted. Solutes are at 1 mol/L, and water is the pure liquid.", "energies": "Final energies are single points by PySCF, in the def2-TZVPD basis with density fitting, in SMD's continuum of water at 25 °C, with SMD18's radii for Br and I and at least 2 Å for each metal. Elements past Kr have def2's scalar-relativistic core potentials, and there is no other relativity, no spin–orbit coupling and no counterpoise correction. The second continuum is C-PCM, with 1.2 times the van der Waals radii (1.32 Å for H, and at least 2.4 Å for metals) and no surface tensions. The values in a vacuum are on the same structures. There most ions with two or more negative charges don't bind their last electrons, which only the basis holds in. Open shells are unrestricted. Several fillings of the centre's open shell were tried where its levels lie close.", "water": "With outer waters, a water molecule's chemical potential is the step from (H₂O)₁₂ to (H₂O)₁₃, by the means of about 16 searches of each. Without them, it's that of one molecule in the continuum, at 55.34 mol/L.", "protons": "With outer waters, the proton's chemical potential is calculated, as the step from (H₂O)₁₂ to H⁺(H₂O)₁₂. Without them it isn't calculated: its hydration free energy is −1112.5 kJ/mol, which Tissandier and colleagues derived from measurements (as given by Kelly, Cramer and Truhlar, J. Phys. Chem. B 111, 408).", "electrons": "The electron is at the standard hydrogen electrode, with H₂ gas at 1 bar calculated in the same method.", "properties": "Charges, spins and Wiberg's bond orders are of ωB97M-V's orbitals in SMD, in intrinsic atomic orbitals that are built on the free atoms' Hartree–Fock orbitals. The frontier levels are that calculation's too, where the lowest empty one is often a diffuse state, and the dipole is about the centre of mass.", "tests": "Of 464 species that were searched again with twice the starts, 13 came out over 14 kJ/mol lower with outer waters, which is 2.5 powers of ten in a constant, and 13 as much higher. The largest fall was 25 kJ/mol. Of 925 searches of outer waters on ions that had several, 1 ended over 25 kJ/mol above their middle one, or the lower of two. Such a stray is left out, but wouldn't be noticed in a complex with a ligand, which nearly always has only one. In 189 reactions with no outer waters, ωB97M-V/def2-QZVPPD was 2.9 kJ/mol from the main method on average (4.2% of their free energies' mean size). In 189 reactions with no outer waters, ωB97M-V by Psi4 was 0.9 kJ/mol from the main method on average (1.3% of their free energies' mean size).", "runs": "The runs below include those on rival forms, whose warnings needn't apply to the forms that are used."}, "results": [{"model": "with 12 outer waters", "equation": "[Cu(H₂NSO₃)(H₂O)₅]⁺ + e⁻ ⇌ [Cu(H₂NSO₃)(H₂O)₃] + 2 H₂O", "known_error": "Against 76 potentials that were measured, or follow from measured constants, ωB97M-V's values with 12 outer waters were 0.20 V off on average (34% of their mean size), with a mean error of +0.12. The other methods' average misses were: PBE0-D3(BJ) 0.19, r²SCAN-D4 0.31, CCSD(T) 0.08 (on 12). Between like-charged cases that differ only in the ion or the ligand, the 104 changes were off by 35% of their measured mean size, and 96% of the 83 of 0.2 V or more had the right sign. Within one oxidation state, the 46 changes were off by 14% of their measured mean size, and 100% of the 35 of 0.2 V or more had the right sign. The check of ωB97M-V, whose marks were 0.3 V, 50% and 85%, was passed. For the 4 with this case's charges, the mean error was +0.19. For the 12 with this ion, the mean error was −0.09, with a standard deviation of 0.09. Too few have this ligand to give an error for those.", "scatter": "Independent searches of one solute's outer waters scatter by about 6 kJ/mol, which here is a standard deviation of about 0.08 in the value.", "standard potential against the hydrogen electrode, in V": {"ωB97M-V": 0.35, "PBE0-D3(BJ)": 0.37, "r²SCAN-D4": 0.14}, "agreement": "The 3 methods agree in sign, and span 0.23, or 66% of ωB97M-V's value. They share the structures and the model of the water, whose errors aren't in that spread."}, {"model": "with no outer waters", "equation": "[Cu(H₂NSO₃)(H₂O)₅]⁺ + e⁻ ⇌ [Cu(H₂NSO₃)(H₂O)₃] + 2 H₂O", "known_error": "Against 76 potentials that were measured, or follow from measured constants, ωB97M-V's values with no outer waters were 0.47 V off on average (83% of their mean size), with a mean error of +0.43. The other methods' average misses were: PBE0-D3(BJ) 0.36, r²SCAN-D4 0.27, LC-ωPBE-D3(BJ) 0.44, CCSD(T) 0.29 (on 12). Between like-charged cases that differ only in the ion or the ligand, the 104 changes were off by 29% of their measured mean size, and 99% of the 83 of 0.2 V or more had the right sign. Within one oxidation state, the 46 changes were off by 18% of their measured mean size, and 100% of the 35 of 0.2 V or more had the right sign. The check of ωB97M-V, whose marks were 0.3 V, 50% and 85%, was missed. For the 4 with this case's charges, the mean error was +0.48. For the 12 with this ion, the mean error was +0.38, with a standard deviation of 0.18. Too few have this ligand to give an error for those.", "standard potential against the hydrogen electrode, in V": {"ωB97M-V": 0.71, "PBE0-D3(BJ)": 0.5, "r²SCAN-D4": 0.31, "LC-ωPBE-D3(BJ)": 0.76}, "agreement": "The 4 methods agree in sign, and span 0.45, or 63% of ωB97M-V's value. They share the structures and the model of the water, whose errors aren't in that spread.", "in_another_continuum": {"ωB97M-V in C-PCM": 0.82}}], "free_energy's_parts_kJ_per_mol, with H₂ as the reductant": {"ωB97M-V energy in a vacuum": 883.0, "ωB97M-V SMD solvation": 245.7, "the protons' cited hydration": -1112.5, "B3LYP-D4 nuclear motion, with spin and symmetry": -84.7, "total with no outer waters": -68.5, "ωB97M-V change to the model with outer waters": 34.8, "total with 12 outer waters": -33.7}, "species": [{"species": "[Cu(H₂NSO₃)(H₂O)₅]⁺", "spin": "doublet", "spins_tried": ["doublet"], "ωB97M-V_⟨S²⟩": 0.752, "coordination_number": 6, "shape": "octahedral", "opposite_each_other": ["H₂O and H₂O", "H₂O and H₂O", "H₂O and amide N of H₂NSO₃"], "bonds_to_the_centre": [{"donor": "amide N of H₂NSO₃", "B3LYP-D4_lengths_Å": [2.058], "ωB97M-V_bond_orders": [0.23]}, {"donor": "H₂O", "B3LYP-D4_lengths_Å": [2.033, 2.035, 2.06, 2.317, 2.327], "ωB97M-V_bond_orders": [0.17, 0.18, 0.16, 0.07, 0.07]}], "ωB97M-V_charges_e": {"Cu": 1.44, "H₂NSO₃": -0.74, "H₂O, on average": 0.06}, "ωB97M-V_spin_on_the_centre": 0.78, "most_positive_proton": {"on": "O", "ωB97M-V_charge_e": 0.44, "B3LYP-D4_bond_length_Å": 0.973}, "ωB97M-V_levels_eV": {"highest filled": -10.714, "lowest empty": -1.065}, "ωB97M-V_dipole_D": 24.36, "ωB97M-V_SMD_solvation_energy_kJ_per_mol": -456.1, "B3LYP-D4_zero_point_energy_kJ_per_mol": 435.1, "symmetry_number": 4, "searched": {"relaxations by the learned potential": 220, "constitutions ranked by DFT": 22, "forms that DFT began to relax": 9}, "other_forms": [{"form": "[Cu(H₂NSO₃)(H₂O)₄]⁺", "spin": "doublet", "shape": "square pyramidal", "donors": {"amide N of H₂NSO₃": 1, "H₂O": 4}, "free_energy_above_it_with_no_outer_waters_kJ_per_mol": {"ωB97M-V": 5.5, "PBE0-D3(BJ)": 2.8, "r²SCAN-D4": 4.7, "LC-ωPBE-D3(BJ)": 0.3}}], "B3LYP-D4_harmonic_wavenumbers_cm⁻¹": "42 56 70 80 88 101 104 108 129 134 141 160 169 170 176 195 209 223 276 287 289 340 353 366 384 403 420 456 486 521 526 558 569 615 625 635 658 696 713 843 1037 1087 1117 1214 1230 1539 1572 1575 1581 1587 1588 3431 3440 3507 3583 3730 3734 3765 3783 3804 3807 3812 3842", "B3LYP-D4_atoms_Å": "Cu 0.000 0.000 0.000; O 4.332 0.560 1.018; S 2.927 0.679 1.350; N 2.056 0.097 -0.029; O 2.455 2.049 1.488; O 2.487 -0.218 2.414; H 2.302 0.681 -0.838; H 2.381 -0.855 -0.241; O -0.013 1.061 -1.765; O 0.038 -1.115 1.702; O -2.026 -0.160 0.027; O -0.296 2.039 1.058; O 0.158 -1.924 -1.300; H 0.860 -0.892 2.201; H -0.336 1.968 -1.627; H -0.596 0.679 -2.443; H -0.704 -0.903 2.292; H -2.471 0.622 -0.341; H -2.342 -0.912 -0.504; H -0.813 1.955 1.874; H 0.609 2.272 1.352; H -0.184 -2.717 -0.858; H -0.308 -1.895 -2.151", "its_clusters_with_outer_waters": [{"hydrogen_bonds_given_to_the_outer_waters": 10, "hydrogen_bonds_taken_from_them": 5, "ωB97M-V_charge_on_them_e": 0.41, "B3LYP-D4_bonds_to_the_centre_Å": {"amide N of H₂NSO₃": [2.077], "H₂O": [2.022, 2.038, 2.039, 2.392, 2.445]}, "ωB97M-V_chemical_potential_less_that_with_no_outer_waters_kJ_per_mol": -17.0}], "the_first_cluster's_B3LYP-D4_atoms_Å": "Cu 0.000 0.000 0.000; O 4.372 0.172 1.066; S 2.977 0.411 1.389; N 2.076 -0.038 0.007; O 2.650 1.820 1.582; O 2.461 -0.467 2.441; H 2.393 0.562 -0.777; H 2.343 -1.011 -0.247; O 0.020 1.004 -1.774; O -0.024 -1.161 1.675; O -2.021 -0.023 0.056; O -0.067 2.087 1.167; O -0.017 -2.017 -1.382; H 0.817 -1.020 2.170; H -0.407 1.891 -1.671; H -0.501 0.482 -2.453; H -0.782 -0.894 2.265; H -2.498 0.743 -0.362; H -2.450 -0.849 -0.305; H -0.546 2.065 2.033; H 0.880 2.198 1.394; H -0.577 -2.658 -0.912; H -0.527 -1.716 -2.170; O -2.367 -0.474 2.781; H -2.523 -0.237 1.841; H -2.777 -1.367 2.898; O -3.352 2.021 -1.093; H -4.062 2.406 -0.558; H -2.619 2.684 -1.103; O 2.609 -2.691 -1.033; H 1.657 -2.609 -1.273; H 2.646 -3.414 -0.389; O -3.883 0.147 -3.071; H -3.759 0.848 -2.392; H -4.412 -0.535 -2.630; O -1.289 -0.639 -3.375; H -1.049 -0.658 -4.332; H -2.252 -0.415 -3.319; O -1.328 1.933 3.582; H -1.804 1.080 3.472; H -2.020 2.596 3.728; O -1.028 3.369 -0.976; H -0.655 3.106 -0.095; H -0.696 4.255 -1.181; O -1.276 -3.514 0.877; H -0.797 -4.354 0.944; H -0.672 -2.819 1.223; O -0.501 -0.723 -6.011; H -1.174 -1.070 -6.618; H -0.285 0.155 -6.365; O -3.217 -3.078 2.871; H -4.105 -3.239 2.517; H -2.602 -3.354 2.154; O 2.670 1.547 -2.404; H 2.855 2.480 -2.218; H 1.691 1.473 -2.374; O -3.245 -2.283 -0.681; H -2.656 -2.895 -0.191; H -3.116 -2.506 -1.616"}, {"species": "[Cu(H₂NSO₃)(H₂O)₃]", "spin": "singlet", "coordination_number": 4, "shape": "irregular, and nearest to tetrahedral", "bonds_to_the_centre": [{"donor": "amide N of H₂NSO₃", "B3LYP-D4_lengths_Å": [2.032], "ωB97M-V_bond_orders": [0.19]}, {"donor": "H₂O", "B3LYP-D4_lengths_Å": [2.045, 2.303, 2.314], "ωB97M-V_bond_orders": [0.15, 0.07, 0.07]}], "ωB97M-V_charges_e": {"Cu": 0.73, "H₂NSO₃": -0.79, "H₂O, on average": 0.02}, "most_positive_proton": {"on": "O", "ωB97M-V_charge_e": 0.435, "B3LYP-D4_bond_length_Å": 0.971}, "ωB97M-V_levels_eV": {"highest filled": -8.474, "lowest empty": 0.513}, "ωB97M-V_dipole_D": 14.45, "ωB97M-V_SMD_solvation_energy_kJ_per_mol": -148.8, "B3LYP-D4_zero_point_energy_kJ_per_mol": 300.6, "symmetry_number": 3, "searched": {"relaxations by the learned potential": 220, "constitutions ranked by DFT": 21, "forms that DFT began to relax": 9}, "other_forms": [{"form": "[Cu(H₂NSO₃)(H₂O)₂]", "spin": "singlet", "shape": "T-shaped", "donors": {"amide N of H₂NSO₃": 1, "H₂O": 2}, "free_energy_above_it_with_no_outer_waters_kJ_per_mol": {"ωB97M-V": -5.1, "PBE0-D3(BJ)": -5.6, "r²SCAN-D4": -3.2, "LC-ωPBE-D3(BJ)": -8.0}}, {"form": "[Cu(H₂NSO₃)(H₂O)]", "spin": "singlet", "shape": "linear", "donors": {"amide N of H₂NSO₃": 1, "H₂O": 1}, "free_energy_above_it_with_no_outer_waters_kJ_per_mol": {"ωB97M-V": -5.7, "PBE0-D3(BJ)": -7.1, "r²SCAN-D4": -0.5, "LC-ωPBE-D3(BJ)": -11.4}}], "B3LYP-D4_harmonic_wavenumbers_cm⁻¹": "33i 31 57 65 67 97 113 153 164 172 179 233 280 295 327 340 376 394 411 447 515 543 546 561 581 672 698 716 1028 1043 1115 1204 1207 1543 1584 1586 1588 3444 3515 3557 3566 3752 3813 3814 3824", "B3LYP-D4_atoms_Å": "Cu 0.000 0.000 0.000; O 2.475 -2.252 0.323; S 1.273 -2.717 1.010; N -0.006 -2.030 0.086; O 1.082 -2.137 2.336; O 1.100 -4.160 0.973; H 0.043 -2.418 -0.864; H -0.896 -2.350 0.487; O -0.896 1.707 -0.682; O 0.262 0.537 2.236; O 2.227 0.430 -0.399; H 0.559 -0.360 2.497; H -1.286 1.641 -1.569; H -0.290 2.464 -0.730; H -0.593 0.656 2.677; H 2.580 1.031 0.275; H 2.546 -0.460 -0.137", "forms_compared_with_outer_waters": {"about": "Each is from its own search, and as DFT left it. Their free energies are by ωB97M-V and the learned potential's vibrations, and are unsure by about 10 kJ/mol. ", "forms": [{"form": "[Cu(H₂NSO₃)(H₂O)₃]", "spin": "singlet", "shape": "tetrahedral", "donors": {"amide N of H₂NSO₃": 1, "H₂O": 3}, "free_energy_kJ_per_mol": 0}, {"form": "[Cu(H₂NSO₃)(H₂O)₂]", "spin": "singlet", "shape": "T-shaped", "donors": {"amide N of H₂NSO₃": 1, "H₂O": 2}, "free_energy_kJ_per_mol": 5}]}, "its_clusters_with_outer_waters": [{"hydrogen_bonds_given_to_the_outer_waters": 7, "hydrogen_bonds_taken_from_them": 7, "ωB97M-V_charge_on_them_e": 0.1, "B3LYP-D4_bonds_to_the_centre_Å": {"amide N of H₂NSO₃": [2.025], "H₂O": [2.149, 2.155, 2.301]}, "ωB97M-V_chemical_potential_less_that_with_no_outer_waters_kJ_per_mol": -7.3}], "the_first_cluster's_B3LYP-D4_atoms_Å": "Cu 0.000 0.000 0.000; O 3.278 -1.007 0.000; S 2.367 -2.044 0.464; N 0.931 -1.760 -0.371; O 2.008 -1.932 1.880; O 2.800 -3.405 0.121; H 1.135 -1.803 -1.382; H 0.270 -2.537 -0.172; O -1.431 0.725 -1.439; O -0.933 0.618 1.835; O 1.756 1.482 -0.114; H -0.824 -0.184 2.410; H -1.431 0.073 -2.189; H -0.986 1.540 -1.774; H -1.884 0.642 1.593; H 1.708 1.889 0.782; H 2.483 0.832 -0.086; O -0.483 -1.687 3.183; H 0.343 -1.898 2.701; H -0.180 -1.400 4.079; O -2.643 -2.384 1.513; H -2.905 -1.530 1.109; H -1.982 -2.141 2.195; O 1.119 2.300 2.421; H 0.238 1.870 2.315; H 0.956 3.187 2.774; O 1.059 -2.360 -3.255; H 1.093 -3.292 -2.923; H 1.701 -2.304 -3.978; O 1.112 -5.145 1.703; H 1.221 -6.082 1.481; H 1.807 -4.683 1.193; O 2.519 0.223 3.647; H 2.403 -0.484 2.979; H 2.079 1.008 3.252; O 1.079 -4.743 -1.888; H 1.784 -4.465 -1.273; H 0.262 -4.582 -1.375; O 0.696 -0.713 5.473; H 0.233 0.038 5.874; H 1.392 -0.308 4.893; O 0.278 2.770 -2.097; H 0.073 3.670 -1.802; H 0.913 2.420 -1.433; O -3.309 0.207 0.494; H -4.184 0.617 0.438; H -2.817 0.481 -0.315; O -0.888 -4.000 0.094; H -1.569 -3.460 0.563; H -0.345 -4.433 0.788; O -1.421 -1.201 -3.320; H -1.634 -0.939 -4.228; H -0.529 -1.626 -3.373"}], "run_times": ["a search by a learned potential (OrbMol-v2, with a cheap continuum), with single points and forces by B3LYP-D4 in C-PCM water in PySCF, 2 runs (17 to 23 atoms): 241 to 598 s each on 16 vCPUs (AMD EPYC).", "relaxation of the likeliest forms by B3LYP-D4 in C-PCM water, in PySCF (23 atoms): 1,066 s on 16 vCPUs (AMD EPYC).", "a search by a learned potential (OrbMol-v2, with a cheap continuum), with single points by B3LYP-D4 in C-PCM water in PySCF (3 atoms): 18 s on 8 vCPUs (AMD EPYC).", "relaxation of the likeliest forms by B3LYP-D4 in C-PCM water, in PySCF (3 atoms): 17 s on 4 vCPUs (AMD EPYC).", "vibrations by B3LYP-D4 in C-PCM water, in PySCF, 3 runs (2 to 11 atoms): 5 to 270 s each on 4 vCPUs (AMD EPYC).", "def2-TZVPD single points in PySCF, in four functionals in SMD water, and in ωB97M-V also in C-PCM and a vacuum, 11 runs (2 to 23 atoms): 5 to 1,180 s each on 4 vCPUs (AMD EPYC, Intel Xeon).", "vibrations by B3LYP-D4 in C-PCM water, in PySCF, 5 runs (14 to 23 atoms): 230 to 786 s each on 16 vCPUs (AMD EPYC, Intel Xeon).", "relaxation of the likeliest forms by B3LYP-D4 in C-PCM water, in PySCF, 2 runs (17 to 20 atoms): 398 to 502 s each on 8 vCPUs (AMD EPYC).", "a search of outer waters by a learned potential (OrbMol-v2, with a cheap continuum), 3 runs (50 to 59 atoms): 928 to 1,213 s each on 32 vCPUs (AMD EPYC).", "relaxation with outer waters by B3LYP-D4 in C-PCM water, in PySCF (59 atoms): 1,702 s on 32 vCPUs (AMD EPYC).", "vibrations with outer waters by B3LYP-D4 in C-PCM water, in PySCF, 7 runs (53 to 59 atoms): 1,696 to 2,471 s each on 32 vCPUs (AMD EPYC, Intel Xeon).", "def2-TZVPD single points in PySCF, in three functionals in SMD water, 2 runs (53 to 59 atoms): 892 to 1,703 s each on 32 vCPUs (AMD EPYC).", "relaxation with outer waters by B3LYP-D4 in C-PCM water, in PySCF, 2 runs (50 to 53 atoms): 953 to 1,104 s each on 16 vCPUs (AMD EPYC).", "def2-TZVPD single points in PySCF, in three functionals in SMD water (50 atoms): 1,348 s on 16 vCPUs (AMD EPYC).", "relaxation by B3LYP-D4 in C-PCM water, in PySCF (2 atoms): 17 s on 4 vCPUs (AMD EPYC)."]}